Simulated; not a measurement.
{"formula": "Ti2RhCu", "space_group": "I4/mmm", "property": "electric field gradients and quadrupole couplings", "method": {"name": "r²SCAN", "program": "dft", "known_error": "In our tests on 74 crystals, none a known magnet or with a U, 83 quadrupole couplings lay typically 10% from the measured ones, but small ones can be far off, and in four salts with nearly degenerate d orbitals Fe's Mössbauer splittings were mostly 1.6 to 3 times too large."}, "notes": ["The gradients are for atoms at rest. Vzz is the tensor's principal value of largest size. A coupling is the size of eQVzz/h, for the isotope's tabulated quadrupole moment Q (Stone, IAEA, INDC(NDS)-0833, 2021).", "The gradients are those of the magnetic state, whose order, uneven filling of the orbitals or slight distortion can give a site a gradient or an asymmetry that the structure's symmetry forbids. Where it makes a site's atoms differ, the largest is given. An NQR line leaves out the hyperfine field of that order, which would split it."], "caution": "Some of these results are doubtful; see the notes after them.", "structure": {"cell": {"a": 6.239, "c": 5.971}, "sites": [["Ti", "8h", 0.2445, 0.2445, 0], ["Rh", "4d", 0, 0.5, 0.25], ["Cu", "4e", 0, 0, 0.2753]], "relaxed_in": "r²SCAN", "starting_structure": "a calculated one from the Alexandria database"}, "values": {"sites": {"Ti": {"Vzz_1e21_V_per_m2": -1.45, "asymmetry": 0.91, "isotope": "49Ti", "quadrupole_coupling_size_MHz": 8.65, "highest_NQR_line_MHz": 1.69}, "Rh": {"Vzz_1e21_V_per_m2": 3.7, "asymmetry": 0.0}, "Cu": {"Vzz_1e21_V_per_m2": -2.49, "asymmetry": 0.0, "Vzz_axis": "along c (towards a neighbouring Cu)", "isotope": "63Cu", "quadrupole_coupling_size_MHz": 13.2, "highest_NQR_line_MHz": 6.62}}}, "ground_state": {"method": "r²SCAN", "program": "dft", "energy_above_hull_meV_per_atom": 72, "magnetic_order": "ferromagnetic", "kind_of_order_is_decided_in_this_method": false}, "notes_on_the_results": {"notes": ["By Löwdin's projections, Cu's d orbitals hold 9.66 electrons, and dxy + dx²−y² − (dxz + dyz)/2 − dz² is 0.00, with z along the axis of Vzz. These counts move charge from anions to cations, so they compare only between sites with like neighbours, and to about 0.03 electron. A positive imbalance makes Vzz more positive, but uneven p orbitals, which aren't counted, often outweigh it.", "At Ti and Rh, a coarser mesh of k-points may change the gradient by up to a quarter, or by 0.04 × 10²¹ V/m² where it is small.", "Where the asymmetry is near 1, Vzz's sign and axis say little.", "The remaining notes are on the crystal's structure and ground state.", "The magnetic order is undecided, since the lowest states are too close to rank with confidence. DFT often gives a metal weak moments that the real one lacks, so this one's may not be real."]}, "run_times": {"this_property": ["r²SCAN single point with electric field gradients, 2 runs (8 atoms, spin-polarised): 62 s (12×12×12 k-mesh) and 69 s (16×16×16 k-mesh) on 16 vCPUs.", "r²SCAN single point (8 atoms, 768 k-points, spin-polarised): 2.1 min on 4 vCPUs (Intel Xeon).", "Together these used 43 vCPU-minutes."]}}